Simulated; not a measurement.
{"step": "MoO2F2* → MoOF2* + O*", "covered_by": "B*, 26 in the cell, or 23.2 a nm²", "face": "Mo(110)", "about": "Part of a network of reactions for the thermal atomic layer deposition of Mo on itself. The slab was cut from the crystal at rev-vdW-DF2's lattice (a = 3.149 Å), and is 6.7 Å thick, with its lowest 50% of atoms held. In rev-vdW-DF2's tests of this slab with Cl, CO and an adatom, a finer k-mesh than the energies' moved an energy of adsorption by up to 0.03 eV (1.5%), a wider cell (where the site was the same) by 0.02 eV (0.8%), and more held layers by 0.02 eV (0.9%), where the percentages are of those energies' mean size. ", "method": "Plane-wave PAW DFT in our DFT code. rev-vdW-DF2 made the structures and vibrations, from starts that learned potentials proposed, and r²SCAN+rVV10, optB88-vdW and RPBE are single points on those structures. optB88-vdW is close kin to rev-vdW-DF2, so their agreement shows little. RPBE has no dispersion, so it binds large fragments too weakly, to the slab and to each other. A star marks what is adsorbed. Energies are electronic, with no zero-point energy unless they say so. PET-MAD ran with D3 dispersion. The slab is Mo64, with its lowest 32 atoms held, in a cell of 1.12 nm² by 25 Å, with a dipole correction. Its k-mesh is 2×2 shifted for structures and 3×3 for energies, which are extrapolated from a Gaussian smearing of 0.2 eV. Each energy had a search for lower electronic states. rev-vdW-DF2's also tested for a magnet, and the other methods have spin only where it found one. In a bond or a structure the slab's atoms are marked (s) and the layer's (l), and z is from the slab's highest atom under the layer alone. Atoms count as bonded within 1.22 times the sum of their covalent radii plus 0.1 Å, and hollows of different stacking aren't told apart. Wavenumbers are with the slab held still, so by the reduced mass the stretch of a bond to one of its atoms is too low, by up to about half where that atom is much the lighter. The layer is held still too, so the stretch of a heavy atom's bond to one of its light atoms can be several times too low. The layer serves as the surface. Its atoms stay near their places in the lowest arrangement found in which all touch the slab, and none of the slab's moves by over about 1.8 Å. Each energy is taken against that layer alone. Whatever the equation names is added to the whole layer. Whether such a layer would form, or last at a process's temperature, isn't tested here. Each reactant and product is at its lowest found, in a cell of its own with the whole layer. But MoO2F2* was sought by landing the free molecule, so a lower form may lie behind a barrier. A path may pass through such a form, and the values still count from the given one.", "the_layer_alone_in_rev-vdW-DF2": {"copies_by_their_bonds": {"B to 3 Mo": 22, "B to 4 Mo": 4}, "contacts_of_bonding_length_between_copies": {"B–B": 40}}, "search": "The learned potential PET-MAD began 18 scans and 40 guesses with the bonds half made, and refined the lowest. DFT tried 1 of its lowest paths, and a lower one may exist. Moves between sites are taken to be faster than the step.", "known_errors": ["Against 15 barriers of small molecules on Ru, Rh, Ir and NiAl, derived from measurements (three are those of functionals that match molecular beams, one of them RPBE), the mean absolute error was 0.41 eV (46% of the mean size) in rev-vdW-DF2, 0.50 (55%) in r²SCAN+rVV10, 0.35 (39%) in optB88-vdW and 0.16 (18%) in RPBE. On average rev-vdW-DF2 put the 7 from the gas 0.56 eV (77%) too low, the 5 splittings on the surface 0.29 eV (31%) too low and the 3 recombinations 0.28 eV (22%) too high. In rev-vdW-DF2, 29 differences between them of over 0.2 eV (0.87 on average) were 58% off, and 86% had the right sign. So rev-vdW-DF2 missed our pass mark (0.2 eV and 25%, with differences under 50% off and 85% right in sign). RPBE met it. Trends between faces are barely tested. No measured case had a halogen, a precursor or a large ligand, or was on Mo or a silicide.", "In all 26 whole reactions that were checked against tabulated enthalpies (of metal halides, carbonyls and RuO₄), all four methods put the way from the gaseous precursor to the film too far uphill, by a mean 1.6 to 1.9 eV a molecule (47% to 57% of the mean size). Their spread doesn't show this error, and how it's shared among the steps is unknown.", "That check is of clean faces. Among spectators only two values were checked, water's binding among O on Ru and CO's barrier to burning among O on Rh (with 0.44 of a layer, against the measured 0.5), and the mean absolute error was 0.18 eV (20% of the mean size) in rev-vdW-DF2, 0.33 (37%) in r²SCAN+rVV10, 0.18 (21%) in optB88-vdW and 0.27 (30%) in RPBE. These are too few for a pass.", "A lower arrangement may exist. A fragment that is no step's reactant has seldom had such a start.", "Of 161 random states and tops on covered faces, a search twice as long from another seed found one lower by over 0.1 eV for 29 (18%), by 1.12 eV at most, and only a higher one for 25. It found one for 1 of the 2 that had none.", "In 14 random cases with no spin in the narrower cells, VASP's r²SCAN+rVV10 gave the saddles' heights over their two ends within 0.008 eV of this program's on average (1.0% of their mean size), and 0.04 eV at worst."], "outcome": "The top is a saddle that was converged on DFT's forces, with a negative curvature along its mode. DFT relaxations from its two sides gave the structures before and after it. Those could stop at 0.05 eV/Å, so either may be a shelf and no true minimum.", "top_above_the_reactants_eV": {"covered": {"rev-vdW-DF2": 0.75, "r²SCAN+rVV10": 0.75, "optB88-vdW": 0.68, "RPBE": 0.6, "range": "0.15 eV, 22% of their mean size (0.07 eV without RPBE)"}, "clean": {"rev-vdW-DF2": 0.22, "r²SCAN+rVV10": 0.19, "optB88-vdW": 0.18, "RPBE": 0.19}}, "top_above_the_free_molecule_eV": {"covered": {"rev-vdW-DF2": -1.08, "r²SCAN+rVV10": -1.23, "optB88-vdW": -1.21, "RPBE": -0.09, "range": "1.14 eV, 126% of their mean size (0.15 eV without RPBE)", "signs": "agree"}, "clean": {"rev-vdW-DF2": -3.84, "r²SCAN+rVV10": -4.35, "optB88-vdW": -3.9, "RPBE": -2.32}}, "rise_of_the_top_from_the_clean_face_eV": {"rev-vdW-DF2": 2.76, "r²SCAN+rVV10": 3.12, "optB88-vdW": 2.69, "RPBE": 2.23, "range": "0.89 eV, 33% of their mean size (0.43 eV without RPBE)", "signs": "agree"}, "rates": {"about": "By transition-state theory, at kT/h over the highest in free energy of the top and the two sides, with no tunnelling, diffusion or count of equivalent paths. Where two fragments meet, a constant is per site, and is to be multiplied by both coverages. The adsorbate's atoms vibrate harmonically on a rigid slab, with imaginary modes and those under 50 cm⁻¹ raised to that, which understates the entropy of what is loosely bound. They leave out the layer's own vibrations and the entropy of its arrangements. The products apart have no energy here, so no rise to them is counted.", "°C": [200, 300, 400], "forward": {"rev-vdW-DF2_zero_point_change_to_the_top_eV": -0.01, "rev-vdW-DF2_prefactor_over_the_top_at_300_°C_per_s": "4.0e+12", "log10_rate_constant_per_s": {"rev-vdW-DF2": [4.7, 6.1, 7.1], "r²SCAN+rVV10": [4.7, 6.1, 7.1], "optB88-vdW": [5.4, 6.7, 7.6], "RPBE": [6.3, 7.4, 8.2], "range": [1.6, 1.3, 1.1], "range_without_RPBE": [0.7, 0.6, 0.5]}}, "from_the_gas": {"about": "Of an ideal gas that is trapped at every collision, and then either leaves or takes this step, on 15 sites a nm².", "collisions_per_site_and_s_at_10_Pa": [6300.0, 5700.0, 5300.0], "log10_chance_per_collision": {"rev-vdW-DF2": [0.0, 0.0, 0.0], "r²SCAN+rVV10": [0.0, 0.0, 0.0], "optB88-vdW": [0.0, 0.0, 0.0], "RPBE": [-4.7, -4.6, -4.6], "range": [4.7, 4.6, 4.6], "range_without_RPBE": [0.0, 0.0, 0.0]}}}, "in_rev-vdW-DF2": {"apart": {"MoO2F2*": "Mo to 2 B; O to 1 B"}, "along_the_path": {"before": {"eV_against_the_top_on_the_structures_mesh": -0.74, "parting_Mo1–O5_Å": 1.91, "bonded": "Mo to 2 B; O to 1 B"}, "top": {"eV_against_the_top_on_the_structures_mesh": 0.0, "parting_Mo1–O5_Å": 2.78, "bonded": "Mo to 2 B; O to 1 B"}, "after": {"eV_against_the_top_on_the_structures_mesh": -0.25, "parting_Mo1–O5_Å": 3.99, "bonded": "Mo to 2 B; O to 1 B"}}, "at_the_top": {"bonds_to_the_slab_Å": {"Mo1–B(l)": [2.18, 2.6], "O5–B(l)": [1.27]}, "own_bonds_Å": {"Mo1–F2": 1.86, "Mo1–F3": 1.86, "Mo1–O4": 1.67}, "bader_charge_e": -0.92, "bader_charges_e": {"Mo1": 2.25, "F2": -0.57, "F3": -0.57, "O4": -0.68, "O5": -1.35}, "work_function_eV": {"the_layer_alone": 5.95, "with_it": 6.3}, "wavenumbers_cm-1": "56i 41 75 130 151 164 193 214 232 249 285 647 661 974 1015", "structure_Å": "Mo1 0.00 0.00 3.54; F2 -1.61 -0.55 4.27; F3 0.95 -1.33 4.42; O4 0.69 1.40 4.12; O5 -2.00 1.78 2.76; B(l) 1.58 -0.77 1.61; B(l) 0.17 0.22 1.37; B(l) -2.67 2.25 1.80"}}, "doubts": ["Some of these results are doubtful; see the notes after them."], "notes_on_the_results": {"doubts": ["On PET-MAD 37 of 112 starts of MoO2F2* on the clean face broke up, so it may split as it lands. Its state is only the lowest that stayed whole."]}, "run_times": ["a search for a fragment's layers with the learned potential PET-MAD (90 atoms): 1,291 s on 16 vCPUs (AMD EPYC).", "anneals by molecular dynamics, and relaxations with a learned potential, and not DFT (90 atoms): 108 s on one shared H100.", "relaxations with a learned potential, and not DFT (90 atoms): 1 s on one shared H100.", "rev-vdW-DF2 relaxation of a slab in our DFT code, 5 runs (90 atoms): 45 to 231 s each on 16 vCPUs (AMD EPYC).", "rev-vdW-DF2 single point on a slab in our DFT code, with a search for lower electronic states, 4 runs (90 to 95 atoms): 34 to 1,456 s each on 16 vCPUs (AMD EPYC, Intel Xeon).", "a search for a fragment's poses with the learned potential PET-MAD (95 atoms): 598 s on 16 vCPUs (AMD EPYC).", "a search for a step's saddles with the learned potential PET-MAD (95 atoms): 2,818 s on 16 vCPUs (Intel Xeon).", "rev-vdW-DF2 search for a saddle and its ends in our DFT code, with the learned potential PET-MAD choosing the steps (95 atoms): 4,132 s on 16 vCPUs (Intel Xeon).", "r²SCAN+rVV10 single point on a slab in our DFT code, with a search for lower electronic states, 2 runs (90 to 95 atoms): 268 to 470 s each on 16 vCPUs (AMD EPYC, Intel Xeon).", "optB88-vdW single point on a slab in our DFT code, with a search for lower electronic states, 2 runs (90 to 95 atoms): 79 to 118 s each on 16 vCPUs (AMD EPYC, Intel Xeon).", "RPBE single point on a slab in our DFT code, with a search for lower electronic states, 2 runs (90 to 95 atoms): 62 to 146 s each on 16 vCPUs (AMD EPYC, Intel Xeon).", "rev-vdW-DF2 force constants of an adsorbate by finite differences in our DFT code (95 atoms): 1,404 s on 16 vCPUs (Intel Xeon)."]}